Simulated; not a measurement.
{"formula": "Al2VO4(OH)3", "space_group": "C2/m", "property": "spin–orbit splittings at the band edges", "method": {"name": "r²SCAN with spin–orbit coupling", "program": "dft", "known_error": "In our tests on 11 semiconductors with no atom heavier than tellurium, r²SCAN's split-off energies were typically 5% under the measured ones (in Carrier and Wei, arXiv:cond-mat/0403409), while its gaps are usually too narrow, and its spin splittings have had only one test against measurement (Sakano et al., arXiv:1205.3005)."}, "notes": ["The bands, and so the gap, were made self-consistent with spin–orbit coupling, with no atom moved.", "The crystal has an inversion, which with time reversal keeps every level twofold, so no band's spins are split.", "Coordinates of k are in the reciprocal axes of the conventional cell.", "The remaining notes are on the crystal's structure and ground state.", "In our tests on thirteen oxides of pentavalent V, the gap in r²SCAN was from 13% narrower than the measured one to 30% wider, and more often wider."], "structure": {"cell": {"a": 13.687, "b": 8.287, "c": 5.25, "beta": 112.7}, "sites": [["Al", "4g", 0, 0.1912, 0], ["Al", "4i", 0.178, 0, 0.9582], ["V", "4i", 0.3464, 0, 0.6144], ["O", "4i", 0.0853, 0, 0.1841], ["O", "4i", 0.2404, 0, 0.7108], ["O", "4i", 0.2951, 0, 0.2608], ["O", "8j", 0.0796, 0.3312, 0.2744], ["O", "8j", 0.0988, 0.1765, 0.8337], ["H", "4i", 0.1292, 0, 0.3813], ["H", "8j", 0.0988, 0.2444, 0.6844]], "relaxed_in": "r²SCAN", "starting_structure": "a guess, made by putting other elements into another crystal's structure, and relaxing or resizing it with learned potentials"}, "values": {"r²SCAN_gap_without_the_coupling_eV": 3.95, "r²SCAN_gap_with_the_coupling_eV": 3.95, "valence_top_at": "Γ", "conduction_bottom_at": "zone-boundary point k = (0, 0, 0.5)", "valence_spin_splitting_meV": 0, "valence_spin_splitting_coefficient_α_eV_Å": 0, "conduction_spin_splitting_meV": 0, "conduction_spin_splitting_coefficient_α_eV_Å": 0}, "ground_state": {"method": "r²SCAN", "program": "dft", "energy_above_hull_meV_per_atom": 0, "magnetic_order": "none"}, "notes_on_the_results": {"notes": ["Without the coupling, neither edge is a threefold level that lies clear of the other bands, so no split-off energy is given."]}, "run_times": {"this_property": ["r²SCAN+SOC single point with band energies (26 atoms, 36 k-points, with a search for the band edges over many further k-points): 13 s on 16 vCPUs (AMD EPYC)."]}}